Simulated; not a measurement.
{"material": "amorphous SiO₂/largely crystalline HfO₂ with an oxide layer of 50% Sn and 50% Sr", "family": "dipole layers between amorphous silica and largely crystalline hafnia", "design": {"dopant": "Sr", "codopant": "Sn", "share": 50}, "added_cations_1e14_per_cm2": {"Sn": 3.63, "Sr": 3.63}, "method": "Learned potentials made this structure. NEP89 quenched the two films, and PET-MAD relaxed them, and then, with every mass set to 25 u, melted the middle of the stack at 5000 K, held it at 3200 K for 4.5 ps, cooled it to 1400 K in 9 ps and then to 100 K, and relaxed it. r²SCAN at 500 eV (PAW, Γ point, dipole correction) then relaxed it for up to 12 steps, towards 0.12 eV/Å. Atoms tagged 0 stayed where the potentials put them, and those tagged 2 moved as one body. The undoped stacks' and crystalline oxides' values were calculated beforehand in the DFT code, with the same PAW files. A threshold shift is the vacuum step of a blank, which is the same stack with a layer of HfO₂, less this stack's.", "check_against_measurements": "This method missed its check: for six elements, differences between mean shifts were 0.32 V off, where 0.25 was allowed and predicting no change gives 0.44. That supports a large change's direction, and not its size. The other quantities are unchecked. No measured shift was compared for Sn. Measured with Sr alone, in other stacks: the most negative of five caps of unknown dose (Kirsch et al., Applied Physics Letters, 2008), whose shifts were 0.25 to 0.6 V in size (Sivasubramani et al., VLSI Symposium 2007).", "limits": "There is no silicon channel, gate metal or fixed charge, and the layer was put at the interface by hand. The potentials have no explicit long-range electrostatics. PET-MAD's energies favour large dipoles more than r²SCAN's do, so it probably exaggerates differences between layers. The slab's free faces can set its gap. The melt's height is fixed by an assumed volume for each oxide, which the added thickness mostly repeats.", "note": "This is one small glass. Its step scatters from glass to glass by 0.6 to 1.2 V, depending on the layer, so only the mean of many is a prediction. A state's shares are as the DFT code divides it among the atoms, and another division would give other shares.", "zero_of_the_shifts": "The blank only adds HfO₂ to HfO₂, which should shift nothing, yet its vacuum step lies 0.26 ± 0.05 V from that of the stack with no layer, for an unknown cause. So the zero of these shifts is unsure by about that much, and those from the blank were mostly more negative than the measured ones.", "threshold_shift_of_all_cells_V": {"mean": -0.624, "standard_error": 0.077, "cells": 123, "mean_from_the_stack_with_no_layer": -0.378}, "r2SCAN": {"vacuum_step_hafnia_less_silica_eV": -1.093, "slab_gap_eV": 2.955, "highest_filled_state_shares": {"O": 0.94, "Si": 0.0, "Hf": 0.06, "Sr": 0.0, "Sn": 0.0}, "lowest_empty_state_shares": {"O": 0.61, "Si": 0.01, "Hf": 0.09, "Sr": 0.03, "Sn": 0.26}, "threshold_shift_V": 0.003, "largest_force_left_eV_per_angstrom": 0.115, "dopants": {"Sn": {"effective_coordination_number": 4.8, "oxygen_bond_angstrom": 2.021, "share_of_its_oxygens_on_Si": 0.17, "share_of_its_oxygens_on_Hf": 0.78}, "Sr": {"effective_coordination_number": 5.29, "oxygen_bond_angstrom": 2.543, "share_of_its_oxygens_on_Si": 0.14, "share_of_its_oxygens_on_Hf": 0.9}}, "Si_O_Si_bridges": 44, "oxygens_on_one_Si": 8, "O_O_bonds": 0}, "structure_from_the_learned_potentials": {"cell_angstrom": [10.5, 10.5, 29.0], "elements": "O O O Si O O Si Si O O O O O O Si O O Si Si O O O Si O O Si Si Si Si O O O Si Si O O O O O O O O O Si O Si O O O O O O Si Si Si O Si O Si O Si O O Si O Si Si O O O O O O O Hf Hf O O O Hf O O O Hf O Hf Hf O O O O Hf O Hf O O Hf O Hf O Hf O O Hf O Hf O O O O O O Hf O O O O Hf Hf Hf O O O O O Hf O Hf O O O Hf Hf Hf O O Hf O Hf O O O O O O Sr Sr O O Sn Sn O O O O O O Sr O Sr Sn O O Sn", "tags": "01010100010011000111100111110000001010000111001100110011100000001111001121211112211112222111111121111222212212222111221122211112121121122122112111111111111111111111", "positions_angstrom": [[1.491, 1.993, 8.656], [2.204, 4.422, 9.866], [9.067, 2.102, 5.15], [5.139, 0.36, 12.789], [9.126, 8.83, 7.308], [2.787, 7.204, 10.026], [10.117, 4.784, 8.032], [3.852, 3.66, 6.319], [1.049, 8.034, 7.374], [5.12, 8.499, 10.026], [8.272, 7.332, 5.307], [5.706, 0.946, 7.877], [7.498, 1.915, 9.871], [0.272, 10.208, 8.582], [5.2, 6.271, 6.934], [8.322, 10.027, 5.112], [3.523, 3.583, 7.879], [0.68, 0.9, 9.518], [2.873, 5.682, 10.698], [2.04, 5.591, 12.074], [10.128, 8.787, 12.22], [2.605, 4.09, 5.407], [10.39, 8.672, 8.31], [1.709, 0.319, 10.642], [9.377, 6.262, 11.66], [8.641, 2.079, 11.06], [6.54, 9.052, 10.607], [8.708, 5.058, 10.815], [1.323, 4.971, 5.781], [8.034, 4.657, 5.504], [4.728, 7.453, 5.928], [4.507, 6.543, 8.381], [7.152, 0.854, 8.628], [3.943, 8.838, 6.224], [2.113, 2.249, 12.277], [4.949, 4.838, 6.229], [9.744, 4.79, 9.577], [9.481, 3.463, 7.328], [6.614, 1.457, 5.431], [8.233, 0.871, 7.409], [0.058, 4.29, 5.042], [7.139, 9.973, 9.433], [4.448, 5.319, 10.909], [3.951, 7.878, 9.073], [1.112, 4.947, 7.409], [1.286, 8.006, 5.762], [9.995, 1.604, 10.32], [7.128, 5.394, 10.574], [4.82, 10.1, 5.797], [6.773, 6.34, 7.195], [8.787, 3.621, 11.58], [7.792, 8.135, 10.972], [9.26, 3.594, 5.711], [5.319, 1.043, 6.287], [2.669, 3.071, 9.101], [6.021, 4.424, 15.491], [5.877, 5.541, 11.653], [9.29, 6.03, 7.392], [9.034, 8.709, 5.683], [0.013, 8.662, 5.034], [8.076, 6.075, 6.311], [2.578, 8.879, 5.373], [1.52, 6.485, 5.284], [8.101, 0.973, 5.786], [3.756, 0.188, 11.969], [2.872, 1.305, 11.231], [9.401, 7.856, 11.192], [10.079, 7.891, 9.674], [3.565, 8.89, 7.803], [4.25, 2.17, 5.891], [6.131, 4.441, 12.785], [8.614, 1.276, 12.486], [6.891, 5.248, 23.26], [4.715, 2.162, 15.827], [4.179, 5.485, 23.36], [1.586, 4.0, 13.199], [9.648, 4.048, 19.008], [2.031, 6.805, 20.234], [4.502, 3.603, 18.309], [4.296, 1.582, 23.399], [8.203, 0.133, 23.402], [1.978, 3.911, 19.762], [7.265, 3.871, 20.099], [9.353, 9.206, 19.484], [7.053, 10.142, 19.812], [6.96, 7.175, 22.573], [1.397, 3.441, 21.79], [5.257, 7.198, 23.793], [10.477, 3.365, 23.379], [0.757, 9.765, 20.046], [1.917, 4.521, 17.134], [6.16, 3.416, 17.212], [6.713, 7.067, 19.386], [2.28, 8.57, 19.186], [8.31, 1.358, 21.03], [7.413, 8.326, 14.947], [9.553, 8.955, 23.195], [3.19, 9.387, 21.156], [0.777, 0.334, 16.805], [2.967, 0.944, 17.782], [8.804, 2.192, 19.24], [8.02, 7.933, 23.966], [8.306, 6.058, 21.429], [9.169, 4.985, 22.953], [5.686, 1.832, 21.966], [6.16, 8.851, 18.712], [2.71, 1.992, 22.318], [4.889, 5.272, 21.545], [1.096, 9.126, 17.619], [2.325, 4.898, 22.797], [2.974, 10.374, 23.559], [8.478, 8.889, 21.484], [6.381, 3.754, 21.811], [0.273, 2.528, 14.246], [2.226, 0.048, 15.367], [9.69, 0.169, 15.465], [10.252, 6.645, 23.439], [4.168, 8.812, 23.029], [0.12, 3.972, 16.103], [5.698, 8.174, 13.962], [4.626, 3.532, 23.874], [5.487, 10.393, 23.519], [8.014, 3.172, 22.858], [6.177, 9.826, 12.05], [9.813, 7.117, 19.306], [8.212, 5.634, 19.379], [4.214, 8.496, 18.73], [9.38, 1.677, 22.736], [0.657, 5.118, 14.564], [0.201, 0.227, 23.347], [3.222, 4.079, 14.221], [4.103, 0.35, 16.13], [6.823, 10.492, 21.894], [0.829, 5.637, 18.74], [9.638, 0.509, 18.45], [2.872, 7.225, 23.255], [1.682, 0.096, 21.826], [2.199, 6.868, 17.934], [1.289, 6.702, 22.048], [5.794, 8.646, 21.626], [0.353, 1.763, 21.205], [0.123, 5.051, 21.367], [0.831, 8.671, 22.162], [8.146, 8.842, 17.723], [5.828, 6.985, 12.404], [2.367, 6.564, 15.603], [0.791, 0.021, 13.165], [3.611, 2.169, 10.097], [7.093, 5.087, 17.751], [2.616, 2.912, 18.111], [5.072, 3.426, 14.113], [0.763, 2.314, 17.242], [7.207, 1.037, 15.065], [5.486, 1.891, 12.925], [7.391, 2.055, 17.918], [4.872, 10.091, 14.21], [4.512, 7.343, 15.116], [4.389, 5.927, 19.236], [8.687, 3.527, 15.597], [7.962, 5.945, 15.641], [8.839, 1.929, 14.395], [5.778, 9.895, 16.897], [10.075, 5.662, 17.042], [7.756, 9.954, 16.107]]}, "structure_after_r2SCAN": {"cell_angstrom": [10.5, 10.5, 29.0], "elements": "O O O Si O O Si Si O O O O O O Si O O Si Si O O O Si O O Si Si Si Si O O O Si Si O O O O O O O O O Si O Si O O O O O O Si Si Si O Si O Si O Si O O Si O Si Si O O O O O O O Hf Hf O O O Hf O O O Hf O Hf Hf O O O O Hf O Hf O O Hf O Hf O Hf O O Hf O Hf O O O O O O Hf O O O O Hf Hf Hf O O O O O Hf O Hf O O O Hf Hf Hf O O Hf O Hf O O O O O O Sr Sr O O Sn Sn O O O O O O Sr O Sr Sn O O Sn", "tags": "01010100010011000111100111110000001010000111001100110011100000001111001121211112211112222111111121111222212212222111221122211112121121122122112111111111111111111111", "positions_angstrom": [[1.491, 1.993, 8.656], [2.192, 4.367, 9.891], [9.067, 2.102, 5.15], [5.146, 0.126, 12.738], [9.126, 8.83, 7.308], [2.787, 7.165, 10.039], [10.117, 4.784, 8.032], [3.852, 3.66, 6.319], [1.049, 8.034, 7.374], [5.124, 8.47, 9.998], [8.272, 7.332, 5.307], [5.706, 0.946, 7.877], [7.517, 1.931, 9.837], [0.242, 10.212, 8.587], [5.2, 6.271, 6.934], [8.322, 10.027, 5.112], [3.523, 3.583, 7.879], [0.684, 0.895, 9.516], [2.885, 5.636, 10.7], [2.102, 5.51, 12.109], [10.064, 8.759, 12.174], [2.605, 4.09, 5.407], [10.39, 8.672, 8.31], [1.729, 0.282, 10.603], [9.38, 6.213, 11.642], [8.634, 2.047, 11.048], [6.564, 8.976, 10.551], [8.729, 4.993, 10.812], [1.323, 4.971, 5.781], [8.034, 4.657, 5.504], [4.728, 7.453, 5.928], [4.507, 6.543, 8.381], [7.152, 0.854, 8.628], [3.943, 8.838, 6.224], [2.294, 2.089, 12.325], [4.949, 4.838, 6.229], [9.766, 4.752, 9.577], [9.481, 3.463, 7.328], [6.614, 1.457, 5.431], [8.233, 0.871, 7.409], [0.058, 4.29, 5.042], [7.146, 9.977, 9.438], [4.459, 5.262, 10.824], [3.935, 7.863, 9.073], [1.112, 4.947, 7.409], [1.286, 8.006, 5.762], [10.023, 1.597, 10.35], [7.145, 5.246, 10.544], [4.82, 10.1, 5.797], [6.773, 6.34, 7.195], [8.843, 3.573, 11.6], [7.793, 8.004, 10.819], [9.26, 3.594, 5.711], [5.319, 1.043, 6.287], [2.686, 3.041, 9.101], [6.104, 4.065, 15.41], [5.88, 5.377, 11.602], [9.29, 6.03, 7.392], [9.034, 8.709, 5.683], [0.013, 8.662, 5.034], [8.076, 6.075, 6.311], [2.578, 8.879, 5.373], [1.52, 6.485, 5.284], [8.101, 0.973, 5.786], [3.828, -0.014, 11.811], [2.96, 1.187, 11.185], [9.391, 7.796, 11.141], [10.118, 7.847, 9.651], [3.565, 8.89, 7.803], [4.25, 2.17, 5.891], [6.027, 4.205, 12.675], [8.494, 1.19, 12.415], [6.968, 4.812, 23.184], [4.661, 1.849, 15.724], [4.256, 5.05, 23.284], [1.612, 3.844, 13.132], [9.721, 3.63, 18.936], [2.124, 6.39, 20.157], [4.568, 3.201, 18.196], [4.373, 1.147, 23.323], [8.28, -0.302, 23.326], [2.071, 3.503, 19.69], [7.353, 3.426, 20.023], [9.434, 8.781, 19.424], [7.05, 9.754, 19.736], [7.038, 6.74, 22.497], [1.474, 3.006, 21.714], [5.334, 6.762, 23.716], [10.554, 2.93, 23.303], [0.801, 9.35, 19.985], [1.963, 4.158, 17.071], [6.239, 3.005, 17.106], [6.824, 6.692, 19.28], [2.36, 8.165, 19.108], [8.391, 0.912, 20.952], [7.524, 8.126, 14.874], [9.63, 8.52, 23.119], [3.256, 8.963, 21.056], [0.785, -0.03, 16.785], [3.009, 0.568, 17.755], [8.851, 1.794, 19.178], [8.097, 7.498, 23.89], [8.383, 5.622, 21.352], [9.246, 4.549, 22.877], [5.763, 1.396, 21.89], [6.225, 8.468, 18.6], [2.787, 1.556, 22.241], [4.966, 4.837, 21.469], [1.148, 8.761, 17.57], [2.402, 4.462, 22.72], [3.051, 9.939, 23.483], [8.555, 8.453, 21.408], [6.458, 3.318, 21.735], [0.27, 2.297, 14.1], [2.236, -0.285, 15.315], [9.717, -0.069, 15.408], [10.329, 6.209, 23.363], [4.246, 8.376, 22.953], [0.148, 3.656, 16.052], [5.798, 7.973, 13.944], [4.703, 3.097, 23.798], [5.564, 9.957, 23.443], [8.091, 2.737, 22.782], [6.252, 9.657, 12.036], [9.884, 6.718, 19.264], [8.282, 5.216, 19.319], [4.285, 8.081, 18.619], [9.458, 1.241, 22.66], [0.702, 4.858, 14.555], [0.278, -0.208, 23.27], [3.228, 3.947, 14.211], [4.102, 0.028, 16.071], [6.9, 10.057, 21.817], [0.9, 5.253, 18.694], [9.7, 0.117, 18.373], [2.949, 6.79, 23.179], [1.76, -0.34, 21.75], [2.236, 6.492, 17.847], [1.366, 6.267, 21.972], [5.871, 8.211, 21.55], [0.425, 1.342, 21.128], [0.203, 4.624, 21.281], [0.908, 8.236, 22.086], [8.197, 8.489, 17.627], [5.907, 6.8, 12.379], [2.59, 6.153, 15.539], [0.905, -0.136, 13.141], [3.643, 2.11, 10.056], [7.102, 4.666, 17.719], [2.676, 2.539, 18.022], [5.038, 3.185, 14.054], [0.835, 1.959, 17.135], [7.219, 0.767, 14.996], [5.456, 1.66, 12.891], [7.465, 1.625, 17.814], [4.817, 9.816, 14.121], [4.746, 7.039, 15.149], [4.49, 5.513, 19.167], [8.709, 3.221, 15.583], [7.968, 5.704, 15.675], [8.845, 1.668, 14.332], [5.815, 9.601, 16.819], [10.07, 5.294, 17.025], [7.807, 9.73, 16.094]]}, "run_times": ["melt and quench of 2 cells with the learned potential PET-MAD, 64 runs (164 atoms): 2,154 to 6,388 s each on 4 vCPUs (AMD EPYC, Intel Xeon).", "r²SCAN relaxation, 127 runs (164 atoms): 113 to 1,072 s each on 16 vCPUs (AMD EPYC, Intel Xeon).", "HSE06 single point, 3 runs (164 atoms): 432 to 1,224 s each on 16 vCPUs (AMD EPYC, Intel Xeon)."]}